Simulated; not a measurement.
{"formula": "K3NaRh2O6", "space_group": "C2/m", "property": "band gap", "method": {"name": "HSE06, without phonons or spin–orbit coupling", "program": "The DFT code, with its own PAW data", "known_error": "In our one test on a magnet of a 4d or 5d metal HSE06's gap was about 2 eV wider than the measured one, and in 44 magnetic insulators of 3d metals it missed by 0.7 eV on average."}, "notes": ["An atomic sphere holds only a third to three quarters of a 4d or 5d ion's spin.", "The remaining notes are on the crystal's structure and ground state.", "Without a U, r²SCAN can turn an insulating oxide or halide with moments into a metal.", "r²SCAN can give a metal moments that are too large, or that the real one lacks, and can choose the wrong order."], "caution": "Some of these results are doubtful; see the notes after them.", "values": {"band_gap_eV": 0.97, "gap_type": null, "least_direct_gap_eV": null, "sizes_of_the_largest_moments_within_atomic_spheres_μB": {"Rh": 0.59, "O": 0.11}}, "structure": {"cell": {"a": 5.533, "b": 9.581, "c": 6.18, "beta": 107.49}, "sites": [["K", "2a", 0, 0, 0], ["K", "4g", 0, 0.3418, 0], ["Na", "2d", 0, 0.5, 0.5], ["Rh", "4h", 0, 0.1669, 0.5], ["O", "4i", 0.1888, 0, 0.6763], ["O", "8j", 0.2464, 0.3139, 0.6794]], "relaxed_in": "r²SCAN", "starting_structure": "a calculated one from the Open Quantum Materials Database"}, "ground_state": {"method": "r²SCAN", "program": "dft", "energy_above_hull_meV_per_atom": 3, "band_gap_eV": 0.0, "magnetic_order": "antiferromagnetic", "kind_of_order_is_decided_in_this_method": false}, "notes_on_the_results": {"notes": ["The band edges were sought over the whole zone, but the least direct gap wasn't.", "HSE06's state is the lowest that the DFT code found in a search among other orbitals, spin states and valences, in the ground state's cell and magnetic order.", "It lies 7.5 meV per atom below the state that HSE06 reaches without a search, which over the whole zone has no gap, or one under 0.05 eV.", "Its orbitals appear to be complex ones, which carry currents even without spin–orbit coupling, since the DFT code gave up the symmetry between k and −k for them.", "Exact exchange can favour those in a structure that is held symmetric, whereas a distortion might favour real orbitals, with another gap.", "The search can miss a lower state, and doesn't try orders of the charges or orbitals that need a larger cell.", "The gap is from a k-mesh of 50 points, and changes by under 1% on one of 147.", "HSE06 can hold up moments and open a false gap in a compound of a 4d or 5d metal that is really a metal, as many ruthenates and molybdates are.", "The structure was relaxed as a metal's, since r²SCAN leaves it no gap.", "The remaining notes are on the crystal's structure and ground state.", "The magnetic order is undecided, since the lowest states are too close to rank with confidence.", "The ground state leaves out spin–orbit coupling, which is strong on Rh, and can change or remove the moments, and with them the order and any gap."]}, "run_times": {"this_property": ["HSE06 single point (24 atoms, 50 k-points, spin-polarised): 1.9 min on 16 vCPUs (Intel Xeon).", "HSE06 search for a lower state of the electrons (24 atoms, 50 k-points, spin-polarised): 49 min on 16 vCPUs (Intel Xeon).", "HSE06 single point with a search for the band edges (24 atoms, 50 k-points, spin-polarised): 13 min on 16 vCPUs (Intel Xeon).", "HSE06 single point with a search for the band edges, on a denser k-mesh (24 atoms, 147 k-points, spin-polarised): 37 min on 16 vCPUs (Intel Xeon).", "HSE06 single point, repeated for the band edges of the state without a search (24 atoms, 50 k-points, spin-polarised): 50 s on 16 vCPUs (Intel Xeon).", "HSE06 single point for the band edges of the state without a search (24 atoms, 50 k-points, spin-polarised): 68 s on 16 vCPUs (Intel Xeon).", "Together these used 28 vCPU-hours."]}}